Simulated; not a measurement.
{"formula": "AuZn2Sn", "space_group": "Cm", "property": "Bader charges", "method": {"name": "r²SCAN, with Bader's analysis of the density", "program": "our DFT code", "known_error": "In our tests on over 100 crystals, our DFT code's and VASP's mean charges of an element differed by 0.01 e in the median, and by about 0.3 e at most, in perchlorates, where our DFT code's match a calculation with all the electrons."}, "notes": ["A Bader charge is not an oxidation state: in a salt it's usually smaller, and in an alloy it also counts how the atoms share the space.", "Our own script averages the atoms' charges, and gives any maximum of the density on a bond between two like atoms of a non-metal or metalloid to those atoms.", "Electrons between the atoms, as in an electride, count as an atom's unless the density has a maximum there.", "The values leave out spin–orbit coupling.", "The remaining notes are on the crystal's structure and ground state.", "r²SCAN puts grey tin, the reference for Sn, about 0.1 eV per atom too far below white tin, the metal (against the real difference in Mehl et al., arXiv:2010.07168). So a metal's formation energy can be about 0.1 eV too high for each Sn atom, as our fit to measured intermetallics also finds, with a wide scatter. That changes its energy above the hull only where elemental Sn is a competing phase."], "values": {"mean_charges_e": {"Au": -0.84, "Zn": 0.28, "Sn": 0.28}, "mean_basin_volumes_Å3": {"Au": 24.6, "Zn": 15.3, "Sn": 23.8}}, "structure": {"cell": {"a": 7.433, "b": 4.489, "c": 4.977, "beta": 107.98}, "sites": [["Au", "2a", 0, 0, 0], ["Zn", "2a", 0.3749, 0, 0.1652], ["Zn", "2a", 0.5392, 0, 0.7468], ["Sn", "2a", 0.7851, 0, 0.423]], "relaxed_in": "r²SCAN", "starting_structure": "a calculated one from the Alexandria database"}, "ground_state": {"method": "r²SCAN", "program": "our DFT code", "energy_above_hull_meV_per_atom": 138, "magnetic_order": "none"}, "run_times": {"this_property": ["Our DFT code, r²SCAN single point with Bader charges (4 atoms, 2,700 k-points): 39 s on 16 vCPUs (Intel Xeon)."]}}